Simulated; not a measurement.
{"formula": "SrSbS2F", "space_group": "P4/nmm", "property": "Mössbauer parameters", "of": {"nucleus": "121Sb"}, "method": {"name": "r²SCAN+rVV10", "program": "dft", "known_error": "In our tests its isomer shifts missed 16 measured ones by 0.5 mm/s on average, and its quadrupole couplings missed 83 measured ones of various elements, three of them Sb's, by 10% in the median."}, "notes": ["The parameters are for atoms at rest. Velocities are for the γ ray of 37.13 keV. The coupling is eQVzz, for the ground level's tabulated quadrupole moment Q of −543 mb (Stone, IAEA, INDC(NDS)-0833, 2021).", "The isomer shift is against InSb, from the density at the nucleus by a straight line that is fitted to the measured shifts of 16 sites. In our tests that line put InSb itself at +0.47 mm/s, and not at zero. How well it ranks similar crystals hasn't been tested.", "Spin–orbit coupling is left out, which can move the gradients at and beside Sb. In our tests it moved some heavy elements' by next to nothing, and Bi's in Bi₂Se₃ by over half."], "caution": "The crystal's structure or ground state is in some doubt; see the notes after the results.", "values": {"sites": {"Sb": {"isomer_shift_mm_per_s": -6.06, "quadrupole_coupling_mm_per_s": 11.42, "Vzz_1e21_V_per_m2": -26.0, "asymmetry": 0, "Vzz_axis": "along c (towards a neighbouring S)"}}}, "structure": {"origin_choice": 2, "cell": {"a": 3.967, "c": 13.76}, "sites": [["Sr", "2c", 0.25, 0.25, 0.1061], ["Sb", "2c", 0.25, 0.25, 0.6329], ["S", "2c", 0.25, 0.25, 0.3824], ["S", "2c", 0.25, 0.25, 0.8059], ["F", "2a", 0.75, 0.25, 0]], "relaxed_in": "r²SCAN+rVV10", "starting_structure": "a calculated one from the Open Quantum Materials Database"}, "ground_state": {"method": "r²SCAN+rVV10", "program": "dft", "energy_above_hull_meV_per_atom": 38, "magnetic_order": "none"}, "notes_on_the_results": {"notes": ["By Löwdin's projections, Sb's valence shell holds 1.84 s and 2.35 p electrons, of which the p orbital along the axis of Vzz holds 0.85 electrons, and the two across it 0.75 each on average. These counts move charge from anions to cations, so they compare only between sites with like neighbours, and to about 0.03 electron. In our tests an imbalance of under 0.2 electron followed the gradient poorly. In a few test crystals an s electron was worth about −19 mm/s of shift, and a p electron +1.", "The remaining notes are on the crystal's structure and ground state.", "The crystal lies 38 meV per atom above another structure of this formula, one from OQMD in space group P-1.", "In r²SCAN+rVV10, a gap as narrow as this crystal's is often half the real one, or less."]}, "run_times": {"this_property": ["r²SCAN+rVV10 single point with electric field gradients (10 atoms, 196 k-points): 12 s on 4 vCPUs (AMD EPYC).", "r²SCAN+rVV10 single point (10 atoms, 196 k-points): 15 s on 4 vCPUs (AMD EPYC).", "Together these used 1.8 vCPU-minutes."]}}